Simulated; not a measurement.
{"material": "A free film of antipolar orthorhombic (Pbca) Hf0.5Zr0.5O2 with (001) faces, 6 layers of cations thick, at its crystal's own lattice, with 2 × (O replaced by NH) on each face of the cell", "series": ["A free film of antipolar orthorhombic (Pbca) Hf0.5Zr0.5O2 with (001) faces, 6 layers of cations thick, at its crystal's own lattice, with both faces ended alike. What changes is the ending.", "A free film of a compound in the phase antipolar orthorhombic (Pbca) with (001) faces, 6 layers of cations thick, at its crystal's own lattice, with 2 × (O replaced by NH) on each face of the cell. What changes is the compound."], "method": "Plane-wave PAW DFT in VASP 6.6.1, with static nuclei and a 600 eV cutoff, on a neutral periodic film of Hf12Zr12O44N4H4 with 14 Å of vacuum and a dipole correction. It was cut from the crystal's r²SCAN+rVV10 structure (indexed on a cell of 10.024, 5.238 and 5.063 Å at 90.0°, 90.0° and 90.0°), with a face of 5.238 × 10.024 Å at 90.0°. Hf and Zr fill alternate planes, which cross the film. Energies are on a 2×1 k-mesh that is shifted off Γ. Levels are on a 2×2 one with Γ, which can miss a band's edge, and so are HSE06's energies, as differences from r²SCAN+rVV10's. One-shot HSE06 is HSE06's energy and levels on r²SCAN+rVV10's orbitals, without self-consistency. There is no vibrational energy, substrate or electrode. The learned potential PET-MAD, with an electrostatic term of ours, relaxed 1381 arrangements of a face on 5 cuts of the crystal, with the inside held, and then 105 whole films. It also relaxed 17 starts made from the forms that like films take at another thickness or strain, in a smaller cell or in a like compound, or from its own with Hf and Zr exchanged. With steps from PET-MAD, r²SCAN+rVV10 relaxed 8 structures, and this is the lowest that keeps the phase. The others ended +0.11, +2.00, +2.09, +2.10, +2.18, +2.21 and +2.22 eV from it. No larger cell was searched, and no other phase unless this film or a like one fell into it. Every atom was free, with no symmetry. The other functionals' values are single points on that structure and on its crystal's. By our own marks, a film keeps its phase if at most a twentieth of its middle layers' bonds break, as few are new, and as vectors they lie within 0.35 Å of the crystal's on average. A bond that moves by over 1.2 Å counts as broken.", "known_errors": ["We have no measured energy for this sort of ending.", "The crystals' ionisation energies in HSE06, one-shot or self-consistent, against 9 from photoemission on oxides and GaN: 7% off on average (our mark is 10%), and 3 are too large in size; the changes between them are 71% off (mark 50%), and 24 of 27 go the right way. This missed our marks.", "A search with twice the effort, from another seed, found a lower form, by over 0.02 J/m², in 3 of 34 films with an ending or moved ions that keep their phase. The largest gain was 0.09 J/m², or 8% of their mean surface energy.", "The records give the forms so found, but a film with no such start may have missed as much.", "With hydrogen on the faces, the levels depend on which of several nearly tied arrangements is lowest. In 33 of our first 94 watered films with several forms, those within 0.1 eV of each other differed by over 0.5 eV in the vacuum's step, and by up to 1.9 eV, or 30% of an ionisation energy.", "In PBEsol, Quantum ESPRESSO's energies for each area differ from VASP's by 1.1% on average, in 82 of our bare films.", "On average over the 306 of our bare Hf0.5Zr0.5O2 films that had both, one-shot HSE06 differs from self-consistent HSE06 by 0.2% in the energy for each area, +0.05 eV (+0.6%) in the ionisation energy and +0.13 eV (+2.4%) in the gap."], "doubts": ["It was cut through a plane of cations, which left at least one face grooved or stepped, with its outer plane only partly filled. Its layers here are equal groups of cations in order of their heights as cut, and one may span two planes.", "Some of these results are doubtful; see the notes after them."], "thickness_at_the_crystal's_density_nm": 1.52, "r²SCAN+rVV10_phase": "Of the 100 bonds that its middle has as cut, it has broken 0, and it has made 0 new. As vectors they lie 0.06 Å from the crystal's. The coordination there is 6.8. So it keeps its phase.", "energies": {"about": "The film's energy over that of its crystal and the gases, for the area of its two faces, so it's their mean. The cell takes up 4 NH3 and gives off 4 H2O, as free molecules at 0 K.", "surface_energy_J_per_m2": {"r²SCAN+rVV10": 2.512, "r²SCAN": 2.253, "PBEsol": 2.022, "LDA": 2.26, "one-shot HSE06": 2.031, "spread_as_percent_of_the_main_value": 20}, "the_compound's_usual_phase": "monoclinic (P2₁/c)", "the_film's_energy_over_that_phase's_crystal_and_the_gases_meV_per_cation": {"r²SCAN+rVV10": 708.0, "r²SCAN": 656.6, "PBEsol": 593.4, "LDA": 644.3, "one-shot HSE06": 609.8}, "its_own_crystal's_part_of_that_meV_per_cation": {"r²SCAN+rVV10": 22.0, "r²SCAN": 41.3, "PBEsol": 41.1, "LDA": 27.2, "one-shot HSE06": 55.1}, "coverage": "3.81 × (O replaced by NH) per nm²", "energy_of_the_change_from_the_bare_film_eV": {"for": "each (O replaced by NH)", "r²SCAN+rVV10": 0.702, "r²SCAN": 0.727, "PBEsol": 0.59, "LDA": 0.578, "one-shot HSE06": 0.615, "methods_agree_on_the_sign": "yes"}}, "r²SCAN+rVV10_stress": {"about": "The film's stress beyond its crystal's, as the mean of its two faces. It's positive where a face would shrink, and x is along the cell's first axis.", "surface_stress_N_per_m": {"xx": -1.94, "yy": 0.95, "xy": -0.31}}, "levels_eV": {"the_top's_vacuum_over_the_bottom's": {"r²SCAN+rVV10": 0.0, "r²SCAN": 0.0, "PBEsol": 0.0, "LDA": 0.0}, "about_the_edges": "Against the vacuum beside each face. The film's own edges are its last filled and first empty levels, wherever in the film they lie. The crystal's edges are those of the bulk, placed by the mean potential at the middle layers' cations, so they leave out surface states and confinement.", "the_film's_own_edges": {"r²SCAN+rVV10": {"top": {"ionisation_energy": 6.04, "electron_affinity": 2.37}, "bottom": {"ionisation_energy": 6.04, "electron_affinity": 2.37}, "gap": 3.68}, "one-shot HSE06": {"top": {"ionisation_energy": 6.7, "electron_affinity": 1.95}, "bottom": {"ionisation_energy": 6.7, "electron_affinity": 1.95}, "gap": 4.75}}, "the_crystal's_edges": {"r²SCAN+rVV10": {"top": {"ionisation_energy": 6.75, "electron_affinity": 2.2}, "bottom": {"ionisation_energy": 6.75, "electron_affinity": 2.2}, "gap": 4.55}, "one-shot HSE06": {"top": {"ionisation_energy": 7.51, "electron_affinity": 1.72}, "bottom": {"ionisation_energy": 7.5, "electron_affinity": 1.72}, "gap": 5.78}}, "change_in_the_crystal's_ionisation_energy_from_the_bare_film_as_the_faces'_mean": {"r²SCAN+rVV10": -1.02, "one-shot HSE06": -1.02, "methods_agree_on_the_sign": "yes"}}, "r²SCAN+rVV10_structure": {"about": "Coordinations are Hoppe's effective ones, with their weighted bond lengths. An anion's charge is Bader's, with its hydrogens'. A face's anions are those down to 1.2 Å under its outer layer of cations.", "space_group_within_0.05_A": "Pc", "its_cut_leaves_two_like_faces": true, "the_crystal": {"coordination": 6.9, "bond_A": 2.141, "bader_charge_e": 2.67, "anions": ["8 O on 3 cations at 2.11 Å, -1.33 e", "8 O on 4 cations at 2.18 Å, -1.34 e"]}, "layers_of_cations_from_the_top": {"coordination": [5.8, 6.7, 6.8, 6.8, 6.7, 5.8], "bond_A": [2.105, 2.145, 2.141, 2.141, 2.145, 2.105], "bader_charge_e": [2.56, 2.63, 2.67, 2.67, 2.63, 2.56]}, "each_face's_anions_and_any_foreign_ones_inside": {"top": ["1 N on 4 cations at 2.12 Å, -1.67 e", "1 NH2 on 2 cations at 2.29 Å, -0.61 e", "1 O on 2 cations at 2.00 Å, -1.27 e", "4 O on 3 cations at 2.11 Å, -1.30 e", "1 O on 4 cations at 2.17 Å, -1.34 e"], "bottom": ["1 N on 4 cations at 2.12 Å, -1.67 e", "1 NH2 on 2 cations at 2.29 Å, -0.61 e", "1 O on 2 cations at 2.00 Å, -1.27 e", "4 O on 3 cations at 2.11 Å, -1.30 e", "1 O on 4 cations at 2.17 Å, -1.34 e"]}, "cell_A": [[5.238, 0.0, 0.0], [0.0, 10.024, 0.0], [0.0, 0.0, 32.7]], "fractional_positions": {"H": "0.1233 0.7650 0.7863; 0.3860 0.6785 0.7792; 0.3860 0.1784 0.2209; 0.1235 0.2650 0.2137", "N": "0.2381 0.7237 0.7648; 0.2224 0.7470 0.6799; 0.2223 0.2473 0.3202; 0.2380 0.2237 0.2353", "O": "0.7451 0.7633 0.7520; 0.2343 0.0098 0.6958; 0.7267 0.5001 0.6957; 0.2113 0.4867 0.6946; 0.7142 0.0072 0.6931; 0.7185 0.7526 0.6740; 0.6249 0.2899 0.6391; 0.1286 0.2091 0.6372; 0.7770 0.5237 0.6165; 0.2492 0.4755 0.6160; 0.2778 0.9778 0.6160; 0.7510 0.0260 0.6151; 0.3927 0.7047 0.5965; 0.8967 0.7937 0.5946; 0.8903 0.2905 0.5599; 0.3884 0.2087 0.5590; 0.7536 0.5239 0.5393; 0.2543 0.9782 0.5388; 0.2768 0.4777 0.5387; 0.7773 0.0244 0.5380; 0.1410 0.7087 0.5186; 0.6378 0.7899 0.5174; 0.6377 0.2899 0.4827; 0.1410 0.2087 0.4815; 0.7773 0.5245 0.4621; 0.2768 0.9777 0.4614; 0.2543 0.4783 0.4612; 0.7536 0.0240 0.4608; 0.3883 0.7088 0.4411; 0.8902 0.7906 0.4401; 0.8966 0.2938 0.4055; 0.3926 0.2049 0.4036; 0.7508 0.5262 0.3850; 0.2491 0.9757 0.3841; 0.2777 0.4780 0.3841; 0.7769 0.0239 0.3835; 0.1285 0.7093 0.3629; 0.6247 0.7901 0.3609; 0.7183 0.2528 0.3260; 0.7140 0.5074 0.3069; 0.2111 0.9870 0.3055; 0.7265 0.0003 0.3044; 0.2341 0.5101 0.3042; 0.7450 0.2636 0.2481", "Zr": "0.4786 0.8518 0.7182; 0.9854 0.9068 0.6575; 0.9710 0.3887 0.6547; 0.5480 0.3832 0.5780; 0.5518 0.8763 0.5764; 0.9821 0.3849 0.5007; 0.9821 0.8849 0.4993; 0.5517 0.3764 0.4236; 0.5479 0.8833 0.4221; 0.9708 0.8890 0.3453; 0.9852 0.4071 0.3426; 0.4784 0.3521 0.2819", "Hf": "0.9709 0.6467 0.7178; 0.4672 0.5930 0.6572; 0.4738 0.1092 0.6537; 0.0479 0.1151 0.5779; 0.0500 0.6192 0.5766; 0.4808 0.1125 0.5010; 0.4808 0.6125 0.4991; 0.0499 0.1193 0.4235; 0.0478 0.6152 0.4222; 0.4736 0.6094 0.3463; 0.4670 0.0933 0.3429; 0.9707 0.1469 0.2822"}}, "notes_on_the_results": {"doubts": ["The bare film that its change counts from is only metastable, 0.16 J/m² over one that has left the phase, in r²SCAN+rVV10."]}, "run_times": ["a crystal's r²SCAN+rVV10 relaxation in VASP, with steps from PET-MAD, 2 runs (12 to 24 atoms): 255 to 538 s each on 16 vCPUs (AMD EPYC).", "a search of the faces with the learned potential PET-MAD, 13 runs (72 to 76 atoms): 213 to 534 s each on 16 vCPUs (AMD EPYC, Intel Xeon).", "a film's r²SCAN+rVV10 relaxation in VASP, with steps from PET-MAD, 14 runs (72 to 76 atoms): 860 to 2,036 s each on 16 vCPUs (AMD EPYC, Intel Xeon).", "relaxations with the learned potential PET-MAD, 8 runs (72 to 76 atoms): 32 to 101 s each on 8 vCPUs (AMD EPYC, Intel Xeon).", "a film's single points in VASP, in r²SCAN+rVV10, r²SCAN, PBEsol and the LDA, with Bader's charges by critic2, 2 runs (72 to 76 atoms): 1,816 to 2,249 s each on 16 vCPUs (AMD EPYC, Intel Xeon).", "a film's one-shot HSE06 single point in VASP, after one in r²SCAN+rVV10, 2 runs (72 to 76 atoms): 1,323 to 1,432 s each on 32 vCPUs (AMD EPYC).", "a crystal's single points in VASP, in r²SCAN+rVV10, r²SCAN, PBEsol and the LDA, with Bader's charges by critic2 (24 atoms): 455 s on 8 vCPUs (AMD EPYC).", "a crystal's one-shot HSE06 single point in VASP, after one in r²SCAN+rVV10, 2 runs (24 atoms): 251 to 337 s each on 16 vCPUs (AMD EPYC).", "a crystal's single points in VASP, in r²SCAN+rVV10, r²SCAN, PBEsol and the LDA, with Bader's charges by critic2, 2 runs (12 to 24 atoms): 322 to 362 s each on 16 vCPUs (AMD EPYC).", "a crystal's one-shot HSE06 single point in VASP, after one in r²SCAN+rVV10 (12 atoms): 210 s on 8 vCPUs (AMD EPYC).", "a molecule's r²SCAN+rVV10 relaxation in VASP, and its single points in the other functionals, 2 runs (3 to 4 atoms): 344 to 457 s each on 16 vCPUs (AMD EPYC, Intel Xeon)."]}